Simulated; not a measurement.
{"series": "Reduction of W(VI) with 5 × fluoride, at a net charge of q, to W(V), with a proton for each electron", "what_changes": "the net charge q, by protons", "about": "These values are gathered from the members' own records, and the series may have further members that aren't given here. A pair of members is compared in the methods that have both. The methods disagree on it if two put it in opposite orders, each by more than any stated margin, and it's otherwise too close to tell if one is within that margin. Signs are counted likewise. A percentage is null where the mean size is within the margin. Agreement between methods doesn't show that they're right.", "quantities": [{"quantity": "standard potential against the hydrogen electrode, in V, with no outer waters", "methods_and_checks": ["Single points in def2-TZVPD and SMD water, with any CCSD(T) in a local approximation (DLPNO) and near its basis limit, on B3LYP-D4's structures and vibrations of the lowest forms that a learned potential proposed, at 25 °C. Each species' form was chosen by ωB97M-V, allowing for outer waters, and so needn't be its lowest without them, or in another method. Against 76 potentials that were measured, or follow from measured constants, ωB97M-V's values with no outer waters were 0.47 V off on average (83% of their mean size), with a mean error of +0.43. The other methods' average misses were: PBE0-D3(BJ) 0.36, r²SCAN-D4 0.27, LC-ωPBE-D3(BJ) 0.44, CCSD(T) 0.29 (on 12). Between like-charged cases that differ only in the ion or the ligand, the 104 changes were off by 29% of their measured mean size, and 99% of the 83 of 0.2 V or more had the right sign. Within one oxidation state, the 46 changes were off by 18% of their measured mean size, and 100% of the 35 of 0.2 V or more had the right sign. The check of ωB97M-V, whose marks were 0.3 V, 50% and 85%, was missed."], "members": [{"member": "q = 0", "note": "[WF₅(OH)] + H⁺ + e⁻ ⇌ [WF₅(H₂O)]. Its record lists a doubt.", "ωB97M-V": 0.17, "PBE0-D3(BJ)": 0.02, "r²SCAN-D4": -0.35, "LC-ωPBE-D3(BJ)": 0.23}, {"member": "q = −1", "note": "[WOF₅]⁻ + H⁺ + e⁻ ⇌ [WF₅(OH)]⁻. Its record lists a doubt.", "ωB97M-V": -0.44, "PBE0-D3(BJ)": -0.54, "r²SCAN-D4": -0.84, "LC-ωPBE-D3(BJ)": -0.36}, {"member": "q = −2", "note": "[WOF₅(OH)]²⁻ + H⁺ + e⁻ ⇌ [WOF₅]²⁻ + H₂O.", "ωB97M-V": 0.43, "PBE0-D3(BJ)": 0.36, "r²SCAN-D4": -0.08, "LC-ωPBE-D3(BJ)": 0.57}], "agreement": {"margin": 0.05, "all methods": {"on_each_member's_sign": {"agree": 1, "disagree": 2}, "on_each_pair's_order": {"agree": 3, "disagree": 0}}, "PBE0-D3(BJ) against ωB97M-V": {"on_each_member's_sign": {"agree": 2, "disagree": 0, "too_close_to_tell": 1}, "on_each_pair's_order": {"agree": 3, "disagree": 0}, "mean_difference": -0.107, "mean_absolute_difference_as_percent_of_the_mean_size": 30.8, "mean_absolute_difference_in_changes_between_members_as_percent_of_their_mean_size": 9.2}, "r²SCAN-D4 against ωB97M-V": {"on_each_member's_sign": {"agree": 1, "disagree": 2}, "on_each_pair's_order": {"agree": 3, "disagree": 0}, "mean_difference": -0.477, "mean_absolute_difference_as_percent_of_the_mean_size": 137.5, "mean_absolute_difference_in_changes_between_members_as_percent_of_their_mean_size": 13.8}, "LC-ωPBE-D3(BJ) against ωB97M-V": {"on_each_member's_sign": {"agree": 3, "disagree": 0}, "on_each_pair's_order": {"agree": 3, "disagree": 0}, "mean_difference": 0.0933, "mean_absolute_difference_as_percent_of_the_mean_size": 26.9, "mean_absolute_difference_in_changes_between_members_as_percent_of_their_mean_size": 9.2}}}, {"quantity": "standard potential against the hydrogen electrode, in V, with 12 outer waters", "methods_and_checks": ["Single points in def2-TZVPD and SMD water, with any CCSD(T) in a local approximation (DLPNO) and near its basis limit, on B3LYP-D4's structures and vibrations of the lowest forms that a learned potential proposed, at 25 °C. Any CCSD(T) has ωB97M-V's outer waters. All methods share their arrangements, which scatter by about 6 kJ/mol a solute, so small differences between members may be chance. Against 76 potentials that were measured, or follow from measured constants, ωB97M-V's values with 12 outer waters were 0.20 V off on average (34% of their mean size), with a mean error of +0.12. The other methods' average misses were: PBE0-D3(BJ) 0.19, r²SCAN-D4 0.31, CCSD(T) 0.08 (on 12). Between like-charged cases that differ only in the ion or the ligand, the 104 changes were off by 35% of their measured mean size, and 96% of the 83 of 0.2 V or more had the right sign. Within one oxidation state, the 46 changes were off by 14% of their measured mean size, and 100% of the 35 of 0.2 V or more had the right sign. The check of ωB97M-V, whose marks were 0.3 V, 50% and 85%, was passed."], "members": [{"member": "q = −1", "note": "[WOF₅]⁻ + H⁺ + e⁻ ⇌ [WF₅(OH)]⁻. Its record lists a doubt.", "ωB97M-V": -0.47, "PBE0-D3(BJ)": -0.53, "r²SCAN-D4": -0.82}, {"member": "q = −2", "note": "[WOF₅(OH)]²⁻ + H⁺ + e⁻ ⇌ [WOF₅]²⁻ + H₂O.", "ωB97M-V": 0.37, "PBE0-D3(BJ)": 0.42, "r²SCAN-D4": -0.12}], "agreement": {"margin": 0.05, "all methods": {"on_each_member's_sign": {"agree": 1, "disagree": 1}, "on_each_pair's_order": {"agree": 1, "disagree": 0}}, "PBE0-D3(BJ) against ωB97M-V": {"on_each_member's_sign": {"agree": 2, "disagree": 0}, "on_each_pair's_order": {"agree": 1, "disagree": 0}, "mean_difference": -0.005, "mean_absolute_difference_as_percent_of_the_mean_size": 13.1, "mean_absolute_difference_in_changes_between_members_as_percent_of_their_mean_size": 13.1}, "r²SCAN-D4 against ωB97M-V": {"on_each_member's_sign": {"agree": 1, "disagree": 1}, "on_each_pair's_order": {"agree": 1, "disagree": 0}, "mean_difference": -0.42, "mean_absolute_difference_as_percent_of_the_mean_size": 100.0, "mean_absolute_difference_in_changes_between_members_as_percent_of_their_mean_size": 16.7}}}]}